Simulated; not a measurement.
{"formula": "Sc2Mg2AgAu2Zn", "space_group": "P-4m2", "property": "Mössbauer parameters", "of": {"nucleus": "197Au"}, "method": {"name": "r²SCAN", "program": "dft", "known_error": "Those of linear gold(I) were 11 to 38% too small, and those of square-planar gold(III) up to 1.9 mm/s off, most of all where the measured one is near zero."}, "notes": ["Spin–orbit coupling is left out, which can move the gradients at and beside Au. In our tests it moved some heavy elements' by next to nothing, and Bi's in Bi₂Se₃ by over half.", "The line was fitted to shifts from −1.47 to +2.45 mm/s, so one outside that range may be further off."], "caution": "Some of these results are doubtful; see the notes after them.", "structure": {"cell": {"a": 4.691, "c": 6.621}, "sites": [["Sc", "2g", 0, 0.5, 0.2543], ["Mg", "2g", 0, 0.5, 0.7493], ["Ag", "1a", 0, 0, 0], ["Au", "1b", 0.5, 0.5, 0], ["Au", "1d", 0, 0, 0.5], ["Zn", "1c", 0.5, 0.5, 0.5]], "relaxed_in": "r²SCAN", "starting_structure": "a calculated one from the Open Quantum Materials Database"}, "values": {"sites": {"Au1": {"isomer_shift_mm_per_s": null, "quadrupole_splitting_mm_per_s": -0.34, "Vzz_1e21_V_per_m2": -3.16, "asymmetry": 0, "Vzz_axis": "along c"}, "Au2": {"isomer_shift_mm_per_s": null, "quadrupole_splitting_mm_per_s": 0.29, "Vzz_1e21_V_per_m2": 2.72, "asymmetry": 0, "Vzz_axis": "along c"}}}, "ground_state": {"method": "r²SCAN", "program": "dft", "energy_above_hull_meV_per_atom": 3, "magnetic_order": "none"}, "notes_on_the_results": {"notes": ["The parameters are for atoms at rest. Velocities are for the γ ray of 77.3 keV. The splitting has the sign of eQVzz, for the ground level's tabulated quadrupole moment Q of +547 mb (Stone, IAEA, INDC(NDS)-0833, 2021). A site's number counts its element's sites in the structure's order.", "At Au1 the isomer shift comes out as +5.27 mm/s.", "At Au1, a coarser mesh of k-points changes the quadrupole splitting by 0.03 mm/s.", "At Au2 the isomer shift comes out as +5.41 mm/s.", "By Löwdin's projections in the DFT code, Au1's d orbitals hold 9.69 electrons, and dxy + dx²−y² − (dxz + dyz)/2 − dz² is 0.00, with z along the axis of Vzz; Au2's d orbitals hold 9.67 electrons, and dxy + dx²−y² − (dxz + dyz)/2 − dz² is 0.00, with z along the axis of Vzz. These counts move charge from anions to cations, so they compare only between sites with like neighbours, and to about 0.03 electron. A positive imbalance makes Vzz more positive, but uneven p orbitals, which aren't counted, often outweigh it.", "The isomer shift is against a source in Pt, from the density at the nucleus by a straight line that is fitted to the measured shifts of 12 sites. It misses those by nearly a fifth of their range, so the shift isn't given as a value."]}, "run_times": {"this_property": ["r²SCAN single point with electric field gradients (8 atoms, 2,704 k-points): 2.7 min on 4 vCPUs (Intel Xeon).", "r²SCAN single point with electric field gradients on a coarser k-mesh as a check (8 atoms, 1,280 k-points): 35 s on 4 vCPUs (Intel Xeon).", "r²SCAN single point (8 atoms, 640 k-points): 37 s on 4 vCPUs (AMD EPYC).", "Together these used 16 vCPU-minutes."]}}